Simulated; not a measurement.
{"formula": "MgZr5Ru4", "space_group": "P4/mmm", "property": "magnetic moments under pressure", "method": {"name": "r²SCAN, from cells of slightly less and more volume with the shape and atoms relaxed, at 0 K", "program": "dft", "known_error": "In our tests of r²SCAN on three strongly magnetic metals, the net moment's fall with pressure was within 12% of the measured one in two of them, but three times too small in YFe₂, and in 29 crystals whose d ln m/d ln V was 1 or more, another meta-GGA found no magnetic order in half, and typically differed by a factor of two in the rest."}, "caution": "Some of these results are doubtful; see the notes after them.", "structure": {"cell": {"a": 3.272, "c": 16.968}, "sites": [["Mg", "1a", 0, 0, 0], ["Zr", "1d", 0.5, 0.5, 0.5], ["Zr", "2h", 0.5, 0.5, 0.1173], ["Zr", "2h", 0.5, 0.5, 0.3082], ["Ru", "2g", 0, 0, 0.2117], ["Ru", "2g", 0, 0, 0.4042]], "relaxed_in": "r²SCAN", "starting_structure": "a calculated one from the Alexandria database"}, "values": {"log_moment_slope_with_log_volume": null, "hydrostatic_bulk_modulus_GPa": 125}, "ground_state": {"method": "r²SCAN", "program": "dft", "energy_above_hull_meV_per_atom": 38, "magnetic_order": "antiferromagnetic", "kind_of_order_is_decided_in_this_method": false}, "notes_on_the_results": {"notes": ["With 2% less and more volume (steps of 0.02 in ln V), and the shape and atoms relaxed, in the same magnetic order, the pressure changes by +2.66 and −2.33 GPa, which is a bulk modulus of 125 GPa. Each 1% of volume changes a by 0.17% and c by 0.66%.", "The integral of the spin density's size, which is 0.09 μB per atom, changes by −62.43% when squeezed and by +32.29% when stretched. Those make no single slope, as where the spin state changes. The squeezed side alone gives a d ln m/d ln V of 31.22 and the stretched side 16.15, and neither counts as a result.", "The remaining notes are on the crystal's structure and ground state.", "The magnetic order is undecided, since the lowest states are too close to rank with confidence. Only some starts reach its moments, and DFT often gives such a metal moments that the real one lacks, so this one's may not be real."]}, "run_times": {"this_property": ["r²SCAN relaxation in a fixed cell, 9 runs (10 atoms, 484 k-points, spin-polarised): from 24 s (1 step) to 2.2 min (3 steps) on 16 vCPUs, summing to 9.7 min."]}}